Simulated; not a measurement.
{"formula": "C12H17FN2O3", "space_group": "P-1", "property": "effective masses", "method": {"name": "r²SCAN+rVV10 without spin–orbit coupling or phonons, as the bare bands' conductivity masses, averaged over each edge's carriers at 300 K", "program": "The DFT code and BoltzTraP2 26.3.1"}, "notes": ["A carrier's mass is the harmonic mean over directions.", "The distance to the next band is the least at one k-point, among the states within 0.1 eV of the edge.", "A density-of-states mass gives the effective density of states at 300 K, and can lie under the conductivity mass where a band isn't parabolic.", "Values are capped at 50 mₑ. A heavier mass is only rough, and the interpolation's noise can make it far too light.", "Coordinates of k are in the reciprocal axes of the conventional cell.", "The remaining notes are on the crystal's structure and ground state.", "In a crystal of molecules, the gap in r²SCAN+rVV10 was typically 35 to 45% narrower than by G₀W₀ in our tests."], "caution": "Some of these results are doubtful; see the notes after them.", "values": {"electron_mass_mₑ": 2.5, "electron_masses_by_direction_mₑ": {"at 11° from the normal to the ac plane": 0.92, "at 7° from a": 8.4, "normal to the ab plane": "over 50"}, "electron_density_of_states_mass_mₑ": 4.4, "effective_density_of_conduction_states_at_300_K_per_cm3": 2.4e+20, "conduction_bottom_at": "zone-boundary point k = (0, 0, 0.5)", "distance_to_the_next_conduction_band_eV": 0.43, "hole_mass_mₑ": 8.1, "hole_masses_by_direction_mₑ": {"at 28° from the normal to the bc plane": 4.4, "along [110]": 7.0, "normal to the ab plane": "over 50"}, "hole_density_of_states_mass_mₑ": 6.8, "effective_density_of_valence_states_at_300_K_per_cm3": 4.5e+20, "valence_top_at": "Γ", "distance_to_the_next_valence_band_eV": 0.18}, "structure": {"cell": {"a": 5.299, "b": 9.473, "c": 12.088, "alpha": 81.04, "beta": 85.97, "gamma": 80.74}, "sites": [["C", "2i", 0.0273, 0.2887, 0.0375], ["C", "2i", 0.1307, 0.7643, 0.0436], ["C", "2i", 0.1993, 0.1662, 0.1052], ["C", "2i", 0.2533, 0.1852, 0.6143], ["C", "2i", 0.3029, 0.6429, 0.1125], ["C", "2i", 0.3379, 0.8293, 0.4912], ["C", "2i", 0.3435, 0.384, 0.4655], ["C", "2i", 0.3756, 0.2181, 0.1794], ["C", "2i", 0.3955, 0.0272, 0.3475], ["C", "2i", 0.41, 0.701, 0.5528], ["C", "2i", 0.4703, 0.699, 0.1877], ["C", "2i", 0.4595, 0.9088, 0.7537], ["H", "2i", 0.0032, 0.8255, 0.1007], ["H", "2i", 0.0199, 0.3772, 0.5684], ["H", "2i", 0.0825, 0.0927, 0.1565], ["H", "2i", 0.0998, 0.65, 0.905], ["H", "2i", 0.1444, 0.3655, 0.9906], ["H", "2i", 0.1527, 0.893, 0.5034], ["H", "2i", 0.1844, 0.5703, 0.1637], ["H", "2i", 0.2477, 0.8414, 0.9967], ["H", "2i", 0.2633, 0.2863, 0.236], ["H", "2i", 0.3173, 0.101, 0.0474], ["H", "2i", 0.2876, 0.8781, 0.7244], ["H", "2i", 0.3495, 0.7577, 0.2478], ["H", "2i", 0.3851, 0.9928, 0.8051], ["H", "2i", 0.423, 0.5773, 0.0559], ["H", "2i", 0.4113, 0.2272, 0.8617], ["H", "2i", 0.403, 0.3888, 0.7652], ["H", "2i", 0.5008, 0.2852, 0.1274], ["O", "2i", 0.0983, 0.1365, 0.682], ["O", "2i", 0.1936, 0.0866, 0.3832], ["O", "2i", 0.2703, 0.5034, 0.4124], ["N", "2i", 0.1966, 0.3191, 0.5506], ["N", "2i", 0.4987, 0.8885, 0.4076], ["F", "2i", 0.2532, 0.6439, 0.6325]], "relaxed_in": "r²SCAN+rVV10", "starting_structure": "a measured one from the Crystallography Open Database"}, "ground_state": {"method": "r²SCAN+rVV10", "program": "dft", "energy_above_hull_meV_per_atom": 176, "magnetic_order": "none"}, "notes_on_the_results": {"notes": ["Electrons, whose edge lies at the zone-boundary point k = (0, 0, 0.5): 0.92 mₑ at 11° from the normal to the ac plane, 8.40 at 7° from a and 1500 normal to the ab plane, with a harmonic mean of 2.48. Their density-of-states mass, with all bands and valleys, is 4.45 mₑ. At the edge's own wavevector, the next band lies 0.76 eV higher. Among the states within 0.1 eV of the edge, that vertical distance falls to about 0.43 eV.", "The valence band comes within 0.02 eV of its top at the zone-boundary point k = (0, 0, 0.5) too.", "Holes, whose edge lies at Γ: 4.39 mₑ at 28° from the normal to the bc plane, 6.98 along [110] and 2200 normal to the ab plane, with a harmonic mean of 8.07. Their band comes within 0.02 eV of that edge at the zone-boundary point k = (0, 0, 0.5), where the gap counts as direct. Their density-of-states mass, with all bands and valleys, is 6.82 mₑ. At the edge's own wavevector, the next band lies 0.29 eV lower. Among the states within 0.1 eV of the edge, that vertical distance falls to about 0.18 eV.", "The remaining notes are on the crystal's structure and ground state.", "Its volume ends 6% smaller than in the measured structure from which it began. The calculation leaves out thermal and zero-point expansion."], "on_the_method": {"known_error": "We have no test on crystals of molecules or on bands as narrow as its holes', whose masses depend strongly on the functional, and whose real carriers often hop as small polarons."}}, "run_times": {"this_property": ["r²SCAN+rVV10 single point with band energies, 6 runs (70 atoms, 16 k-points): from 16 s (bands at 1 k-point) to 2.7 min (bands at 320 k-points) on 16 vCPUs, summing to 6.0 min.", "BoltzTraP2, band interpolation and Boltzmann transport (70 atoms, 4 bands, 573 irreducible k-points): 3 s on 4 vCPUs (Intel Xeon).", "Together these used 96 vCPU-minutes."]}}